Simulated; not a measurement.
{"formula": "BiSe2", "space_group": "C2/m", "property": "band gap", "method": {"name": "HSE06, without phonons or spin–orbit coupling, but for the values that name the coupling", "program": "dft", "known_error": "In our tests on 56 compounds of Tl, Pb or Bi, HSE06 without spin–orbit coupling missed the measured gap by 0.5 eV on average, and was usually too wide."}, "notes": ["HSE06's band edges were sought on its k-mesh, at points where the ground state's bands lie at or near their edges, and where its own levels pointed to a narrower gap. So a place that symmetry doesn't fix is usually taken from those bands, and is only rough.", "The change that spin–orbit coupling makes to the gap is from HSE06 made self-consistent with it.", "The gap with the coupling is the one to compare with measurement.", "In our tests on 16 gaps under 4 eV, HSE06 with the coupling was 0.2 eV narrower than measured on average, and it can be 1 eV narrower in an ionic crystal.", "Coordinates of k are in the reciprocal axes of the conventional cell.", "The remaining notes are on the crystal's structure and ground state.", "A crystal with this formula and space group has been made, but this one began from another, predicted structure, and needn't have the same arrangement of atoms.", "The ground state's two gaps alone don't show whether spin–orbit coupling has inverted the bands."], "caution": "Some of these results are doubtful; see the notes after them.", "values": {"band_gap_eV": 0.79, "gap_type": "indirect, but nearly direct", "valence_top_at": "near k = (1, 0.38, −0.5)", "conduction_bottom_at": "near k = (1, 0.35, −0.5)", "least_direct_gap_eV": 0.82, "least_direct_gap_at": "near k = (1, 0.38, −0.5)", "band_gap_with_spin_orbit_eV": 0.33, "gap_type_with_spin_orbit": "indirect", "least_direct_gap_with_spin_orbit_eV": 0.69}, "structure": {"cell": {"a": 10.944, "b": 4.174, "c": 9.276, "beta": 127.7}, "sites": [["Bi", "4i", 0.0419, 0, 0.3251], ["Se", "4i", 0.3126, 0, 0.3795], ["Se", "4i", 0.4181, 0, 0.0426]], "relaxed_in": "r²SCAN+rVV10", "starting_structure": "a calculated one from the Alexandria database"}, "ground_state": {"method": "r²SCAN+rVV10", "program": "dft", "energy_above_hull_meV_per_atom": 41, "band_gap_eV": 0.51, "band_gap_with_spin_orbit_eV": 0.15, "magnetic_order": "none"}, "notes_on_the_results": {"notes": ["At their nearest, the two edges' k-points lie 0.04 Å⁻¹ apart.", "In so narrow a gap the coupling may have inverted the bands, which this calculation doesn't check.", "The remaining notes are on the crystal's structure and ground state.", "Another structure of this formula, one from the Materials Project in space group C2/m too but with its atoms arranged differently, lies 26 meV per atom below the crystal."]}, "run_times": {"this_property": ["HSE06 single point with band energies, 2 runs (6 atoms): 23 s (81 k-points, bands at 13 k-points) and 31 s (108 k-points, bands at 12 k-points) on 16 vCPUs (AMD EPYC).", "HSE06+SOC single point with band energies, 3 runs (6 atoms, 81 k-points): from 3.0 min (bands at 4 k-points) to 3.6 min (bands at 15 k-points) on 16 vCPUs (AMD EPYC), summing to 10 min.", "Together these used 2.9 vCPU-hours."]}}